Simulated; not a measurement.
{"formula": "Ga2Po5", "space_group": "I4/m", "property": "orbital make-up of the electronic states", "method": {"name": "r²SCAN+rVV10, with Löwdin's projections of the states", "program": "our DFT code", "known_error": "In our tests on 61 crystals, our DFT code and VASP agreed within 0.05 eV on a centre and 1 point on a share nine times in ten, but another choice of orbitals often changes a share by 10 to 60% of itself, and typically moves a centre by 0.1 eV, or by 0.3 for an early metal's d and 0.7 for a metal's p."}, "notes": ["Our DFT code projects the states on free atoms' orbitals, made orthogonal by Löwdin's method, and our own script averages over energy, so counts and shares are approximate.", "A shell's centre is the mean energy of the middle 80% of its filled states, over all its element's atoms, and its marks are the means around their 10% and 90% points. Its count includes its share of the bonds, so a formally empty shell has one too.", "Energies are from the valence-band top, and states are counted down to −17 eV. A shell may have gaps between its marks, so its centre is a mean and needn't be a level. Weight in a distant band can pull a mark far out, and the centre too.", "The shares of the highest filled and the lowest empty state are means over any states that are degenerate with them. Those within 0.3 eV can differ, since a flatter band nearby can outweigh that state.", "The rest of the states lies in shells that aren't named, such as most elements' outer s, or in no orbital, as between the atoms.", "These states are calculated without spin–orbit coupling, which would split Po 6p, and could mix or swap the make-up of the band edges.", "The remaining notes are on the crystal's structure and ground state.", "Nearly all the compounds of Po from which the hull is built are copies of like elements' compounds, so a missing competing phase is likelier than usual.", "The ground state's two gaps alone don't show whether spin–orbit coupling has inverted the bands.", "Without spin–orbit coupling, the gap in r²SCAN+rVV10 of a compound of Pb, Bi or Po can be far wider than the real one, as it is in PbTe and Bi₂Te₃.", "With spin–orbit coupling a gap in r²SCAN+rVV10 is usually too narrow, unless the bands are inverted, so it needn't be nearer the real one than the gap without."], "values": {"filled_shells": {"Ga 4s": {"electrons_per_atom": 1.2, "centre_eV": -6.12, "lower_mark_eV": -10.6, "upper_mark_eV": -3.3}, "Ga 4p": {"electrons_per_atom": 1.9, "centre_eV": -4.33, "lower_mark_eV": -13.1, "upper_mark_eV": -1.1}, "Po 6p": {"electrons_per_atom": 4.1, "centre_eV": -2.22, "lower_mark_eV": -5.1, "upper_mark_eV": -0.5}}, "shares_within_0.3_eV_of_the_valence_band_top_percent": {"Po 6p": 91, "Ga 4p": 4, "Ga 4s": 1, "the rest": 5}, "shares_within_0.3_eV_of_the_conduction_band_bottom_percent": {"Po 6p": 51, "Ga 4s": 35, "Ga 4p": 7, "the rest": 7}, "shares_of_the_highest_filled_state_percent": {"Po 6p": 89, "Ga 4p": 5, "the rest": 6}, "shares_of_the_lowest_empty_state_percent": {"Po 6p": 51, "Ga 4s": 39, "Ga 4p": 4, "the rest": 7}}, "structure": {"cell": {"a": 8.229, "c": 7.032}, "sites": [["Ga", "4d", 0, 0.5, 0.25], ["Po", "2a", 0, 0, 0], ["Po", "8h", 0.1958, 0.3343, 0]], "relaxed_in": "r²SCAN+rVV10", "starting_structure": "a guess, made by putting other elements into another crystal's structure, with its cell estimated from like compounds, by learned potentials and a fit to DFT's volumes"}, "ground_state": {"method": "r²SCAN+rVV10", "program": "our DFT code", "energy_above_hull_meV_per_atom": 0, "magnetic_order": "none"}, "run_times": {"this_property": ["Our DFT code, r²SCAN+rVV10 single point with density of states (7 atoms, 6×6×6 k-mesh, 11×11×11 k-mesh for the density of states): 40 s on 16 vCPUs (Intel Xeon)."]}}